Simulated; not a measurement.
{"property": "binding of a point defect to a dislocation", "host": "GaN", "host_structure": "wurtzite", "dislocation": "threading edge (a-type) dislocation", "burgers_vector": "1/3⟨11-20⟩, 3.18 Å long", "line": "[0001]", "glide_plane": "{1-100}", "form": "8 ring (rings as seen along the line), which in r²SCAN lies 0.12 eV/Å above the lowest form found", "defect": "Ti in place of Ga", "series": ["Substitutes for Ga, and its vacancy, at the threading edge (a-type) dislocation (8 ring) in GaN, by defect", "Ti in place of Ga at the dislocations of GaN, by dislocation"], "definition": "The defect's energy in the perfect crystal less that at its best place found at the core, each over the same cell without it, so that a positive value means attraction. The defect is defined by the atoms added and removed, and may take any shape. The main value has the Fermi level at the middle of each method's own gap, and on each side the charge that HSE06 makes stable there, among those found. The cores' own bands keep their filling.", "cell": "A periodic cell of 680 atoms, 10.4 Å long along the line, has two straight dislocations of opposite sign. Each lies 18 Å from the nearest other, and the cell was strained to cancel its mean stress, except along the line. One dislocation takes the defect.", "method": "Plane-wave PAW DFT in our DFT code, at 0 K, with no vibrations or spin–orbit coupling. Every run has a cutoff of 330 eV (the middle of its fade, and below the program's default for many elements) and Gaussian smearing of 0.01 eV. r²SCAN relaxed the structures, at its own lattice. The values in HSE06 and a dielectric-dependent r²SCAN hybrid (18.4% exact exchange, which is 1/ε∞ in r²SCAN) are single points on those. Each supercell's energy follows our DFT code's search for lower electronic states, magnetic ones included. The reference is a perfect supercell of 672 atoms with the same length along the line. Forces are under 0.02 eV/Å, at the k-point (¼, ¼, ¼). Charged cells have Kumagai and Oba's correction, with r²SCAN's static permittivity (a mean of 9.9), and the two cells are aligned by the potential at the atoms farthest from the cores. A charge counts only where our own test finds its carriers bound to the defect, and not spread through the cell or along a core. A carrier that only a hybrid's own relaxation would trap is missed.", "search": "At the core the learned potential PET-MAD made 61 relaxations, from unlike sites and from random leaps. At each charge of the main search another learned potential relaxed 41 starts. DFT relaxed 14 structures: the lowest of those and some sites picked for their strain or bonding, and at other charges its own lowest. The perfect crystal was searched likewise, with 3 in DFT.", "known_errors": "This kind of calculation missed its small check against measurements. In Si, r²SCAN binds neutral O 44% and neutral B 90% more strongly than measured, and neutral Au 53% more weakly, though measurements average over sites. A weaker check of sites, mostly against images of nitride alloys, passed with 9 of 10: in eight cases in GaN, AlN and diamond (four from one experiment) r²SCAN puts the solute on the observed side of the core, as its size alone would, and in GaN it picks the dislocation that gathers more Al, but not the one that gathers more Mg. Binding energies in other hosts, and the charge levels, are unchecked. In 15 repeats, a cell with 1.8 times the atoms changed r²SCAN's binding by 0.025 eV (3%) on average, and by up to 0.08 eV (20%) for a charged dopant in GaAs. In 5, a longer line changed it by 0.016 eV (1%) on average. In 29 random cases, two searches from different seeds, one twice as wide and neither with exchanges of atoms, gave main values within 0.05 eV in 25. For a vacancy and an interstitial in SiC they differed by 0.6 and 0.7 eV (19 and 66%). In 6 cases the energy at some charge differed by over 0.1 eV, so the other charges and the levels are less sure. On 67 bindings in 14 semiconductors, r²SCAN in VASP differed by 0.024 eV (2%) on average, and at most by 0.18 eV (43%), for Cu in InP. That leaves out five in which VASP ended in another spin state, and those in which it gave no value. In 58 tests of r²SCAN, PBEsol and RPBE on small cells, these settings gave forces within 0.5% of those at 600 eV with the default cores.", "doubts": ["Some of these results are doubtful; see the notes after them."], "charge": {"at_the_core": 1, "in_the_perfect_crystal": 1}, "binding_energy_eV": {"r²SCAN": 0.99, "HSE06": 0.89, "dielectric-dependent r²SCAN hybrid": 0.83}, "agreement": "All find attraction. They span 0.16 eV, or 18% of their mean size.", "by_charge": {"+1": {"r²SCAN at the core": "3 N at 1.84–2.04 Å, 0.0 μB", "r²SCAN in the perfect crystal": "4 N at 1.93 Å, 0.0 μB", "binding_eV": {"r²SCAN": 0.99, "HSE06": 0.89}}, "0": {"r²SCAN at the core": "3 N at 1.84–2.10 Å, 1.0 μB", "r²SCAN in the perfect crystal": "4 N at 1.98–2.05 Å, 1.0 μB, and metastable, as freeing carriers to a band gains 0.29 eV"}, "−1": {"r²SCAN at the core": "4 N at 1.86–2.28 Å, 0.0 μB", "r²SCAN in the perfect crystal": "leaves electrons in a band"}}, "charge_levels": {"about": "Transitions between the charges that count, in eV above the perfect crystal's valence edge, so with no shallow, hydrogen-like ones. HSE06 has only the charges that r²SCAN makes stable, or nearly so, in or near its gap, at the core or in the crystal. The core's are given only within the window in which the clean core stays neutral, as judged by the clean array's bands and by opening or forming a bond to trap two carriers, with like trials of one. Here it's narrowed by a deeper trap, which separate runs found by relaxing a guest's charged form without the guest.", "r²SCAN": {"crystal's_gap": 2.37, "in_the_perfect_crystal": "none found", "window": [0.5, 2.03], "at_the_core": {"+1/0": 1.67, "0/−1": 1.78}, "binding_eV_with_the_Fermi_level_at_the_window's_ends": [0.99, 1.6]}, "HSE06": {"crystal's_gap": 3.21, "in_the_perfect_crystal": {"+1/0": 2.94}, "window": [0.65, 2.76], "at_the_core": {"+1/0": 2.3, "0/−1": 2.35}, "binding_eV_with_the_Fermi_level_at_the_window's_ends": [0.89, 1.76]}}, "by_place": {"about": "r²SCAN's binding at each unlike place that it relaxed, with the charge 0 there and in the perfect crystal. It leaves out 1 where the defect didn't hold that charge or the other dislocation changed, which may be lower.", "columns": ["x from the core's middle (Å)", "y", "the clean site's volume (% over the crystal's)", "nearest atoms", "binding (eV)"], "rows": [[1.9, 1.3, 10.7, "3 N at 1.84–2.10 Å", 1.99], [0.1, -0.2, 6.8, "3 N at 1.80–1.95 Å", 1.84], [-0.6, 2.4, 15.6, "3 N at 1.81–2.06 Å", 1.65], [1.4, -1.4, -8.3, "4 N at 1.78–1.95 Å", 1.44]]}, "structures_in_r²SCAN": {"about": "Of the main states. Atoms are given in Å from the guest, with z along the line, and at the core y normal to {1-100}. The crystal's nearest neighbours are 1.95 Å apart. A Löwdin charge depends on its basis, and suits only a comparison of the two places.", "clean_core": {"period_ang": 5.18, "in_5.18_ang_of_line": {"rings_of_3_4_5_or_7_atoms": {}, "atoms_without_their_four_usual_neighbours": {"Ga bonded to 3 N": 1, "N bonded to 3 Ga": 1}}, "shortest_and_longest_bonds_ang": {"Ga–N": [1.82, 2.22]}, "least_and_greatest_bond_angle_deg": [90, 129]}, "at_the_core": {"ang_from_the_core's_middle": 2.4, "side": "away from the extra half-plane (stretched)", "clean_site's_Voronoi_volume_percent_over_the_crystal's": 10.7, "clean_site's_neighbours": {"N": 4}, "electron's_potential_energy_at_the_clean_site_over_the_far_atoms'_eV": -0.35, "nearest_atoms": "3 N at 1.84–2.04 Å", "ang_off_its_site": 0.27, "host_atoms_that_moved_over_0.3_bonds": 4, "Lowdin_charge_e": 1.37, "moment_added_to_the_cell_muB": 0.0, "charge_correction_eV": 0.06, "atoms": ["Ti 0.00 0.00 0.00", "N 0.32 0.02 1.81", "N 0.90 -1.62 -0.56", "N 1.58 1.17 -0.55", "N -1.78 -1.61 -0.54", "N -2.43 1.17 -0.51", "Ga -0.47 -2.82 0.09", "N 0.25 0.05 -3.13", "Ga 0.89 -1.66 -2.52", "Ga 0.88 -1.67 2.63", "Ga 1.66 1.23 -2.51", "Ga 1.38 3.03 0.09", "Ga 1.67 1.22 2.62", "Ga 3.40 0.44 0.07", "N -0.47 -2.84 1.99"]}, "in_the_perfect_crystal": {"nearest_atoms": "4 N at 1.93 Å", "ang_off_its_site": 0.01, "host_atoms_that_moved_over_0.3_bonds": 0, "Lowdin_charge_e": 1.34, "moment_added_to_the_cell_muB": 0.0, "charge_correction_eV": 0.06, "atoms": ["Ti 0.00 0.00 0.00", "N -1.58 -0.91 -0.61", "N 0.00 1.83 -0.61", "N 1.58 -0.91 -0.61", "N 0.00 0.00 1.93", "Ga 1.60 -0.93 -2.60", "Ga -1.60 -0.93 -2.60", "Ga 0.00 1.85 -2.60", "N 0.00 0.00 -3.20", "Ga 1.62 -0.93 2.62", "Ga -1.62 -0.93 2.62", "Ga 0.00 1.87 2.62", "Ga 3.22 0.01 0.03", "Ga 1.60 -2.79 0.03", "Ga 1.62 2.78 0.03", "Ga -1.60 -2.79 0.03", "Ga -3.22 0.01 0.03", "Ga -1.62 2.78 0.03"]}}, "notes_on_the_results": {"doubts": ["With the guest replaced by Ga again, the dislocation relaxed up to 0.29 eV below the clean cell in r²SCAN. In every method such a fall is taken off the binding of each state whose core has changed in that way, which for the main one is 0.29 eV in r²SCAN, 0.48 eV in HSE06 and 0.88 eV in the dielectric-dependent r²SCAN hybrid. A state that is only about halfway there is unsure by the whole fall, and a level includes any difference between its two charges' falls.", "Atoms over two bonds from the defect moved by up to 0.8 Å, so the core has shifted or been rebuilt, and the value holds for one defect in each 10 Å of line."]}, "run_times": ["r²SCAN relaxation of the host alone in the dipole's cell, with a search for lower electronic states, in our DFT code (680 atoms): 1,029 s on 32 vCPUs (AMD EPYC).", "a search of a defect's sites and shapes, with the learned potential PET-MAD, 2 runs (672 to 680 atoms): 160 to 317 s each on 16 vCPUs (AMD EPYC, Intel Xeon).", "r²SCAN relaxation of the defect in the dipole's cell, with a search for lower electronic states, in our DFT code, 14 runs (680 atoms): 51 to 164 s each on one H100.", "relaxations with a learned potential, and not DFT, 6 runs (672 to 680 atoms): 6 to 14 s each on one shared H100.", "r²SCAN relaxation of the host after the guest has left, in the dipole's cell, with a search for lower electronic states, in our DFT code, 4 runs (680 atoms): 41 to 53 s each on one H100.", "HSE06 single point of the defect in the dipole's cell, with a search for lower electronic states, in our DFT code, 3 runs (680 atoms): 88 to 113 s each on one H100.", "HSE06 single point of the host alone in the dipole's cell, with a search for lower electronic states, in our DFT code (680 atoms): 77 s on one H200.", "HSE06 single point of the host after the guest has left, in the dipole's cell, with a search for lower electronic states, in our DFT code (680 atoms): 84 s on one H100.", "r²SCAN relaxation of carriers that the clean core traps, in the dipole's cell, with a search for lower electronic states, in our DFT code, 2 runs (680 atoms): 3,060 to 13,334 s each on 32 vCPUs (AMD EPYC).", "r²SCAN relaxation of carriers that the clean core traps, in the dipole's cell, with a search for lower electronic states, in our DFT code, 7 runs (680 atoms): 47 to 89 s each on one H100.", "HSE06 single point of carriers that the clean core traps, in the dipole's cell, with a search for lower electronic states, in our DFT code (680 atoms): 86 s on one H100.", "dielectric-dependent r²SCAN hybrid single point of the defect in the dipole's cell, with a search for lower electronic states, in our DFT code (680 atoms): 124 s on one H100.", "dielectric-dependent r²SCAN hybrid single point of the host alone in the dipole's cell, with a search for lower electronic states, in our DFT code (680 atoms): 110 s on one H100.", "dielectric-dependent r²SCAN hybrid single point of the host after the guest has left, in the dipole's cell, with a search for lower electronic states, in our DFT code (680 atoms): 113 s on one H100.", "r²SCAN relaxation of the host alone in the perfect supercell, with a search for lower electronic states, in our DFT code (672 atoms): 531 s on 32 vCPUs (AMD EPYC).", "r²SCAN relaxation of the defect in the perfect supercell, with a search for lower electronic states, in our DFT code, 3 runs (672 atoms): 808 to 5,393 s each on 32 vCPUs (AMD EPYC, Intel Xeon).", "HSE06 single point of the defect in the perfect supercell, with a search for lower electronic states, in our DFT code, 2 runs (672 atoms): 92 to 226 s each on one H100.", "HSE06 single point of the host alone in the perfect supercell, with a search for lower electronic states, in our DFT code (672 atoms): 81 s on one H100.", "dielectric-dependent r²SCAN hybrid single point of the defect in the perfect supercell, with a search for lower electronic states, in our DFT code (672 atoms): 109 s on one H100.", "dielectric-dependent r²SCAN hybrid single point of the host alone in the perfect supercell, with a search for lower electronic states, in our DFT code (672 atoms): 99 s on one H200."]}